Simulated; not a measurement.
{"formula": "ScTiN2", "space_group": "R-3m", "property": "orbital make-up of the electronic states", "method": {"name": "r²SCAN, with Löwdin's projections of the states", "program": "our DFT code", "known_error": "In our tests on 61 crystals, our DFT code and VASP agreed within 0.05 eV on a centre and 1 point on a share nine times in ten, but another choice of orbitals often changes a share by 10 to 60% of itself, and typically moves a centre by 0.1 eV, or by 0.3 for an early metal's d and 0.7 for a metal's p."}, "notes": ["Our DFT code projects the states on free atoms' orbitals, made orthogonal by Löwdin's method, and our own script averages over energy, so counts and shares are approximate.", "A shell's centre is the mean energy of the middle 80% of its filled states, over all its element's atoms, and its marks are the means around their 10% and 90% points. Its count includes its share of the bonds, so a formally empty shell has one too.", "What a shell has below the lowest energy that is counted, as in the 2s bands of N, O and F, is left out, so its count can be short.", "Energies are from the Fermi level, and states are counted down to −12 eV. A shell may have gaps between its marks, so its centre is a mean and needn't be a level. Weight in a distant band can pull a mark far out, and the centre too.", "Densities of states are of both spins, and are converged to about 5%, except beside narrow peaks and in dips. Those at the Fermi level are averaged over about 0.1 eV, so beside a steep edge they take in its tail.", "The rest of the states lies in shells that aren't named, such as most elements' outer s, or in no orbital, as between the atoms. Most metals' empty p shells aren't projected on, so their neighbours' counts and shares take in part of that weight.", "The d shell of Sc is wide enough to take in part of the neighbours' states, so its weight in the filled states and at the Fermi level can be too high."], "structure": {"cell": {"a": 3.068, "c": 15.154}, "sites": [["Sc", "3a", 0, 0, 0], ["Ti", "3b", 0, 0, 0.5], ["N", "6c", 0, 0, 0.2454]], "relaxed_in": "r²SCAN", "starting_structure": "a calculated one, made by putting other elements into a structure from the Materials Project or the Crystallography Open Database and relaxing it with the learned potential PET-OMat"}, "values": {"filled_shells": {"Sc 3d": {"electrons_per_atom": 1.5, "centre_eV": -4.2, "lower_mark_eV": -6.2, "upper_mark_eV": -0.8}, "Ti 3d": {"electrons_per_atom": 2.3, "centre_eV": -4.03, "lower_mark_eV": -6.2, "upper_mark_eV": -0.4}, "N 2p": {"electrons_per_atom": 4.2, "centre_eV": -4.74, "lower_mark_eV": -6.3, "upper_mark_eV": -3.2}}, "states_at_the_fermi_level_per_eV_per_atom": 0.32, "mean_states_per_eV_per_atom_in_ranges_from_the_fermi_level": {"−1.5 to 0 eV": 0.16, "−0.3 to 0 eV": 0.28, "0 to 0.3 eV": 0.36, "0 to 1.5 eV": 0.44}, "shares_at_the_fermi_level_percent": {"Ti 3d": 65, "Sc 3d": 19, "N 2p": 14, "the rest": 2}, "states_at_the_fermi_level_per_eV_per_atom_of_its_element": {"Sc 3d": 0.25, "Ti 3d": 0.84, "N 2p": 0.091}}, "ground_state": {"method": "r²SCAN", "program": "our DFT code", "energy_above_hull_meV_per_atom": 0, "magnetic_order": "none"}, "notes_on_the_results": {"notes": ["Within 1.5 eV of the Fermi level the density of states, per eV and atom and averaged over about 0.1 eV, is highest (0.73) at the upper end of that range. Within 1.5 eV of the Fermi level it is lowest (0.054) at the lower end of that range."]}, "run_times": {"this_property": ["Our DFT code, r²SCAN single point with density of states (4 atoms, 13×13×13 k-mesh, 25×25×25 k-mesh for the density of states): 9 s on 16 vCPUs (AMD EPYC)."]}}